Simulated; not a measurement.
{"material": "amorphous SiO₂/largely crystalline HfO₂ with an oxide layer of 50% B and 50% Pa, at 3.6×10¹⁴ cations/cm²", "family": "thinner and thicker dipole layers between amorphous silica and largely crystalline hafnia", "design": {"dopant": "Pa", "codopant": "B", "share": 50, "cations": 4}, "added_cations_1e14_per_cm2": {"B": 1.81, "Pa": 1.81}, "method": "Learned potentials made this structure. NEP89 quenched the two films, and PET-MAD relaxed them, and then, with every mass set to 25 u, melted the middle of the stack at 5000 K, held it at 3200 K for 4.5 ps, cooled it to 1400 K in 9 ps and then to 100 K, and relaxed it. r²SCAN at 500 eV (PAW, Γ point, dipole correction) then relaxed it for up to 12 steps, towards 0.12 eV/Å. Atoms tagged 0 stayed where the potentials put them, and those tagged 2 moved as one body. The undoped stacks' and crystalline oxides' values were calculated beforehand in the DFT code, with the same PAW files. A threshold shift is the vacuum step of a blank, which is the same stack with a layer of HfO₂, less this stack's. The blank's layer has as many cations as this one. What HSE06 adds to the blank is taken from a blank with eight. No cell was tested for whether bonds still join the silica to the hafnia.", "check_against_measurements": "At this dose the method failed its check. With La, Al and Y, mean shifts from the blank were 0.165 V off, where predicting no shift gives 0.166, though the three came out in the measured order. From the stack with no layer, which wasn't the check's zero, they were 0.05 V off. The measured values were interpolated or scaled from other doses, and the other elements and quantities are unchecked at this one. No measured shift was compared for B. No measured shift was compared for Pa.", "limits": "There is no silicon channel, gate metal or fixed charge, and the layer was put at the interface by hand. The potentials have no explicit long-range electrostatics. PET-MAD's energies favour large dipoles more than r²SCAN's do, so it probably exaggerates differences between layers. The slab's free faces can set its gap. The melt's height is fixed by an assumed volume for each oxide, which the added thickness mostly repeats.", "note": "This is one small glass. Its step scatters from glass to glass by 0.6 to 1.2 V, depending on the layer, so only the mean of many is a prediction. A state's shares are as the DFT code divides it among the atoms, and another division would give other shares.", "zero_of_the_shifts": "The blank only adds HfO₂ to HfO₂, which should shift nothing, yet its vacuum step lies 0.21 ± 0.05 V from that of the stack with no layer, for an unknown cause. So the zero of these shifts is unsure by about that much, and those from the blank were mostly more negative than the measured ones.", "threshold_shift_of_all_cells_V": {"mean": -0.231, "standard_error": 0.065, "cells": 126, "mean_from_the_stack_with_no_layer": -0.014}, "r2SCAN": {"vacuum_step_hafnia_less_silica_eV": -1.411, "slab_gap_eV": 3.579, "highest_filled_state_shares": {"Si": 0.01, "O": 0.93, "Hf": 0.02, "Pa": 0.04, "B": 0.01}, "lowest_empty_state_shares": {"Si": 0.0, "O": 0.09, "Hf": 0.01, "Pa": 0.9, "B": 0.0}, "threshold_shift_V": -0.245, "largest_force_left_eV_per_angstrom": 0.142, "dopants": {"B": {"effective_coordination_number": 3.13, "oxygen_bond_angstrom": 1.421, "share_of_its_oxygens_on_Si": 0.14, "share_of_its_oxygens_on_Hf": 0.86}, "Pa": {"effective_coordination_number": 4.66, "oxygen_bond_angstrom": 2.138, "share_of_its_oxygens_on_Si": 0.3, "share_of_its_oxygens_on_Hf": 0.7}}, "Si_O_Si_bridges": 43, "oxygens_on_one_Si": 9, "O_O_bonds": 0}, "structure_from_the_learned_potentials": {"cell_angstrom": [10.5, 10.5, 28.0], "elements": "Si O O Si O O Si O O O O O O O O O O O Si Si O Si O O O O Si Si O O Si O O Si Si O Si O Si Si O O O O Si Si O O O O O O O Si Si O O O Si Si Si O O Si O O O Si O O O Si O O O O Hf O O O O Hf O O O O Hf O O O O O O Hf O Hf O O Hf O O O O Hf Hf Hf Hf Hf O Hf Hf Hf Hf O Hf Hf Hf O Hf O O O O Hf O Hf O O O O O O O O O O Hf O O Hf O Hf O O O O O Pa O O Pa O O B O B", "tags": "001001101000110110010000100110111011001001111000011011011100100101110101111211211112112222121222212212221121211121221122111221112212122211222112111111111111", "positions_angstrom": [[9.808, 4.388, 6.103], [6.827, 3.411, 7.897], [0.955, 6.607, 12.28], [0.954, 9.727, 6.551], [6.502, 7.398, 5.555], [2.617, 4.872, 10.844], [1.159, 5.116, 11.579], [2.878, 5.903, 8.459], [8.876, 7.919, 9.735], [0.759, 0.532, 5.565], [5.803, 4.938, 6.107], [9.678, 7.114, 7.559], [0.996, 3.733, 17.487], [1.498, 9.01, 13.396], [9.866, 4.404, 7.718], [3.537, 8.426, 9.517], [4.636, 8.329, 14.458], [4.779, 7.23, 7.392], [6.358, 0.833, 6.539], [8.082, 7.864, 13.42], [8.28, 4.0, 5.709], [10.03, 7.358, 5.996], [0.396, 3.266, 5.611], [7.738, 0.859, 7.438], [5.242, 5.787, 9.454], [0.888, 8.255, 5.87], [6.811, 3.658, 6.301], [9.932, 9.142, 10.086], [2.878, 9.98, 11.512], [4.859, 0.7, 7.255], [10.369, 3.915, 9.192], [4.024, 3.352, 18.054], [6.609, 3.52, 10.376], [3.263, 0.778, 7.689], [2.869, 4.448, 9.251], [0.969, 3.95, 12.714], [3.914, 7.117, 8.735], [10.159, 9.804, 7.573], [7.746, 0.374, 12.9], [6.037, 6.415, 6.75], [4.265, 3.652, 8.716], [8.463, 3.576, 12.278], [3.528, 10.395, 14.098], [0.019, 5.027, 10.403], [1.287, 2.703, 13.746], [0.844, 1.93, 6.416], [7.196, 6.24, 7.909], [6.655, 10.052, 5.558], [10.175, 5.834, 5.429], [1.586, 1.265, 12.985], [9.211, 2.898, 9.825], [2.39, 1.992, 6.979], [1.046, 9.188, 9.688], [2.369, 10.341, 12.994], [7.415, 8.677, 5.952], [10.072, 8.92, 11.675], [1.492, 3.58, 8.937], [3.072, 0.582, 9.286], [9.21, 0.554, 8.084], [8.287, 7.394, 8.327], [7.981, 2.791, 10.951], [6.299, 2.237, 5.694], [8.869, 8.301, 5.308], [2.57, 9.687, 9.975], [10.222, 1.77, 7.615], [6.232, 0.277, 19.094], [3.624, 5.561, 14.596], [5.794, 4.213, 9.115], [7.6, 8.695, 7.594], [9.225, 0.054, 9.644], [2.43, 9.941, 7.219], [0.372, 8.049, 12.765], [6.631, 2.531, 18.018], [9.876, 0.305, 19.04], [6.631, 1.048, 13.87], [6.264, 9.158, 22.681], [6.474, 1.874, 15.631], [3.029, 8.369, 18.788], [2.766, 9.161, 22.683], [0.388, 9.415, 15.92], [6.205, 5.151, 13.743], [9.917, 0.693, 15.463], [9.69, 5.521, 15.47], [4.51, 6.755, 20.679], [1.547, 6.226, 16.021], [9.74, 7.949, 13.99], [4.508, 2.758, 22.255], [9.762, 6.719, 22.64], [1.012, 9.48, 20.87], [2.762, 3.906, 22.692], [2.514, 3.077, 14.718], [6.26, 1.465, 22.626], [5.04, 0.886, 16.609], [2.762, 0.095, 21.149], [1.004, 1.51, 20.67], [6.264, 0.096, 21.153], [4.508, 1.505, 20.669], [2.679, 6.047, 18.762], [9.763, 0.1, 21.156], [9.764, 9.163, 22.688], [8.94, 7.807, 17.249], [4.513, 9.478, 20.864], [8.012, 1.509, 20.674], [4.514, 8.012, 22.259], [8.026, 1.036, 18.529], [5.311, 6.544, 14.896], [1.01, 2.758, 22.26], [0.738, 2.003, 18.59], [6.257, 3.906, 22.682], [10.409, 7.432, 16.068], [7.924, 6.771, 18.519], [9.42, 4.315, 17.14], [8.015, 8.012, 22.26], [6.08, 5.577, 19.129], [6.26, 5.346, 21.159], [2.761, 5.347, 21.165], [4.728, 7.192, 18.664], [8.112, 3.289, 15.6], [1.013, 8.014, 22.265], [9.76, 1.467, 22.63], [1.005, 1.023, 16.93], [2.708, 0.603, 18.827], [7.575, 5.326, 17.109], [9.762, 5.349, 21.166], [8.015, 6.758, 20.678], [1.882, 9.678, 17.405], [9.507, 5.419, 18.868], [9.331, 2.633, 18.287], [8.013, 4.232, 20.873], [8.016, 9.48, 20.867], [6.383, 8.111, 18.509], [2.762, 6.719, 22.636], [9.163, 0.372, 13.697], [2.758, 1.464, 22.621], [1.011, 4.233, 20.878], [6.265, 6.716, 22.63], [5.829, 4.276, 17.521], [8.185, 0.706, 16.508], [4.508, 4.229, 20.868], [8.01, 2.76, 22.26], [9.76, 3.909, 22.692], [4.624, 1.442, 18.416], [1.022, 7.806, 17.922], [1.008, 6.76, 20.682], [0.027, 2.468, 14.732], [8.303, 6.55, 12.504], [7.506, 9.232, 12.743], [8.184, 4.843, 13.926], [4.826, 6.143, 16.878], [7.278, 7.345, 14.719], [2.749, 4.597, 16.182], [5.392, 3.574, 15.734], [7.721, 1.251, 11.497], [3.842, 9.313, 14.904], [3.262, 9.237, 16.154], [2.114, 7.287, 18.594]]}, "structure_after_r2SCAN": {"cell_angstrom": [10.5, 10.5, 28.0], "elements": "Si O O Si O O Si O O O O O O O O O O O Si Si O Si O O O O Si Si O O Si O O Si Si O Si O Si Si O O O O Si Si O O O O O O O Si Si O O O Si Si Si O O Si O O O Si O O O Si O O O O Hf O O O O Hf O O O O Hf O O O O O O Hf O Hf O O Hf O O O O Hf Hf Hf Hf Hf O Hf Hf Hf Hf O Hf Hf Hf O Hf O O O O Hf O Hf O O O O O O O O O O Hf O O Hf O Hf O O O O O Pa O O Pa O O B O B", "tags": "001001101000110110010000100110111011001001111000011011011100100101110101111211211112112222121222212212221121211121221122111221112212122211222112111111111111", "positions_angstrom": [[9.808, 4.388, 6.103], [6.827, 3.411, 7.897], [0.758, 6.676, 12.287], [0.954, 9.727, 6.551], [6.502, 7.398, 5.555], [2.604, 5.006, 10.834], [1.123, 5.236, 11.523], [2.878, 5.903, 8.459], [8.901, 7.954, 9.708], [0.759, 0.532, 5.565], [5.803, 4.938, 6.107], [9.678, 7.114, 7.559], [0.595, 4.304, 17.222], [1.369, 9.041, 13.381], [9.866, 4.404, 7.718], [3.533, 8.404, 9.576], [4.52, 8.391, 14.753], [4.779, 7.23, 7.392], [6.358, 0.833, 6.539], [7.85, 8.156, 13.23], [8.28, 4.0, 5.709], [10.03, 7.358, 5.996], [0.396, 3.266, 5.611], [7.738, 0.859, 7.438], [5.205, 5.831, 9.427], [0.888, 8.255, 5.87], [6.811, 3.658, 6.301], [9.932, 9.193, 10.057], [2.872, 10.043, 11.609], [4.859, 0.7, 7.255], [10.395, 3.973, 9.185], [3.602, 3.869, 17.833], [6.629, 3.696, 10.349], [3.263, 0.778, 7.689], [2.876, 4.477, 9.269], [0.939, 4.012, 12.573], [3.914, 7.117, 8.735], [10.159, 9.804, 7.573], [7.539, 0.657, 12.84], [6.037, 6.415, 6.75], [4.265, 3.652, 8.716], [8.48, 3.777, 12.202], [3.262, 10.366, 14.37], [0.023, 5.169, 10.31], [1.187, 2.832, 13.689], [0.844, 1.93, 6.416], [7.196, 6.24, 7.909], [6.655, 10.052, 5.558], [10.175, 5.834, 5.429], [1.576, 1.348, 13.065], [9.246, 2.978, 9.828], [2.39, 1.992, 6.979], [1.065, 9.225, 9.741], [2.279, 10.368, 13.095], [7.415, 8.677, 5.952], [9.969, 9.066, 11.652], [1.507, 3.59, 8.982], [3.101, 0.563, 9.296], [9.21, 0.554, 8.084], [8.287, 7.394, 8.327], [7.988, 2.957, 10.904], [6.299, 2.237, 5.694], [8.869, 8.301, 5.308], [2.598, 9.701, 10.054], [10.222, 1.77, 7.615], [5.886, 0.931, 18.829], [3.293, 5.878, 14.293], [5.778, 4.263, 9.081], [7.6, 8.695, 7.594], [9.213, 0.102, 9.64], [2.43, 9.941, 7.219], [0.201, 8.153, 12.744], [6.326, 3.158, 17.731], [9.534, 0.928, 18.79], [6.48, 1.488, 13.756], [5.913, 9.931, 22.413], [6.217, 2.544, 15.407], [2.395, 8.969, 19.006], [2.415, 9.934, 22.415], [0.247, 9.804, 15.771], [6.161, 5.214, 13.441], [9.648, 1.03, 15.36], [9.501, 5.975, 15.399], [4.159, 7.528, 20.411], [1.378, 6.882, 15.917], [9.484, 8.181, 13.9], [4.158, 3.531, 21.987], [9.411, 7.492, 22.372], [0.661, 10.253, 20.602], [2.411, 4.679, 22.424], [2.267, 3.374, 14.755], [5.909, 2.238, 22.358], [4.73, 1.581, 16.297], [2.412, 0.868, 20.882], [0.654, 2.283, 20.402], [5.913, 0.869, 20.885], [4.157, 2.278, 20.401], [2.212, 6.642, 18.767], [9.412, 0.873, 20.888], [9.413, 9.936, 22.42], [8.467, 8.506, 16.928], [4.162, 10.251, 20.596], [7.662, 2.282, 20.406], [4.163, 8.785, 21.992], [7.693, 1.669, 18.293], [5.111, 6.461, 14.728], [0.659, 3.531, 21.992], [0.421, 2.602, 18.317], [5.906, 4.679, 22.415], [10.101, 7.892, 16.039], [7.425, 7.516, 18.221], [8.939, 4.92, 17.021], [7.664, 8.785, 21.992], [5.665, 6.33, 18.889], [5.91, 6.119, 20.891], [2.41, 6.12, 20.897], [4.104, 7.906, 18.284], [7.874, 3.887, 15.387], [0.662, 8.787, 21.997], [9.409, 2.24, 22.362], [0.706, 1.451, 16.78], [2.393, 1.17, 18.626], [7.118, 5.946, 16.912], [9.411, 6.122, 20.898], [7.665, 7.531, 20.41], [1.548, 10.092, 17.397], [9.109, 6.186, 18.606], [9.005, 3.259, 18.161], [7.662, 5.005, 20.605], [7.665, 10.254, 20.599], [5.82, 8.746, 18.132], [2.412, 7.492, 22.368], [8.945, 0.541, 13.626], [2.407, 2.237, 22.353], [0.66, 5.006, 20.61], [5.914, 7.489, 22.362], [5.373, 4.884, 17.521], [7.869, 1.331, 16.296], [4.157, 5.002, 20.6], [7.66, 3.533, 21.992], [9.409, 4.682, 22.424], [4.257, 1.981, 18.126], [0.502, 8.344, 17.932], [0.657, 7.534, 20.414], [-0.201, 2.678, 14.499], [8.132, 6.919, 12.224], [7.211, 9.534, 12.667], [8.139, 5.246, 13.649], [4.239, 6.503, 16.73], [7.039, 7.436, 14.426], [2.348, 5.122, 15.98], [5.151, 4.38, 15.595], [7.634, 1.442, 11.409], [3.714, 9.344, 15.195], [3.248, 9.355, 16.553], [1.435, 7.841, 18.908]]}, "run_times": ["melt and quench of 2 cells with the learned potential PET-MAD, 64 runs (156 atoms): 2,902 to 4,770 s each on 4 vCPUs (AMD EPYC).", "r²SCAN relaxation, 127 runs (156 atoms): 248 to 3,036 s each on 16 vCPUs (AMD EPYC, Intel Xeon).", "HSE06 single point, 4 runs (156 atoms): 382 to 562 s each on 16 vCPUs (AMD EPYC)."]}